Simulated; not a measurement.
{"series": "Sb on Si's site in different crystals, at a charge of +1, as a scatterer of heat", "what_changes": "the host, in order of its own conductivity", "about": "These values are gathered from the members' own records, and the series may have further members that aren't given here. A pair of members is compared in the methods that have both. The methods disagree on it if two put it in opposite orders, each by more than any stated margin, and it's otherwise too close to tell if one is within that margin. Signs are counted likewise. A percentage is null where the mean size is within the margin. Agreement between methods doesn't show that they're right.", "quantities": [{"quantity": "the thermal resistivity that 1e20 defects per cm³ add at 300 K, in m K/kW", "methods_and_checks": ["Each value is from VASP's force constants in that method, our T-matrix for one defect, and phono3py's Boltzmann equation, with our own sum over the three lowest branches. HSE06 and PBEsol take part of their force constants from r²SCAN, so the three aren't independent. Scattering by free carriers is left out, and for dopants that give them the measured added resistivity is typically four times r²SCAN's. For other impurities r²SCAN's is typically off by a factor of 1.6, either way. Both missed our pass mark of 1.5. Defects nearly always lower the conductivity, so the tally of signs says little here."], "members": [{"member": "ordered SiGe", "r²SCAN": 10.5, "HSE06": 9.71, "PBEsol": 10.8}, {"member": "Si", "r²SCAN": 7.88, "HSE06": 7.62, "PBEsol": 8.73}, {"member": "β-Si3N4", "note": "Our conductivity of pure β-Si3N4 is 1.5 to 2 times the measured one.", "r²SCAN": 8.39, "HSE06": 8.22, "PBEsol": 9.74}, {"member": "4H-SiC", "note": "It's at 2b (0.3333, 0.6667, 0.25).", "r²SCAN": 4.02, "HSE06": 3.95, "PBEsol": 4.28}, {"member": "3C-SiC", "r²SCAN": 3.31, "HSE06": 3.27, "PBEsol": 3.54}], "agreement": {"all methods": {"on_each_member's_sign": {"agree": 5, "disagree": 0}, "on_each_pair's_order": {"agree": 10, "disagree": 0}}, "HSE06 against r²SCAN": {"on_each_member's_sign": {"agree": 5, "disagree": 0}, "on_each_pair's_order": {"agree": 10, "disagree": 0}, "mean_difference": -0.266, "mean_absolute_difference_as_percent_of_the_mean_size": 3.9, "mean_absolute_difference_in_changes_between_members_as_percent_of_their_mean_size": 9.0}, "PBEsol against r²SCAN": {"on_each_member's_sign": {"agree": 5, "disagree": 0}, "on_each_pair's_order": {"agree": 10, "disagree": 0}, "mean_difference": 0.598, "mean_absolute_difference_as_percent_of_the_mean_size": 8.8, "mean_absolute_difference_in_changes_between_members_as_percent_of_their_mean_size": 15.1}}}, {"quantity": "the fall in the conductivity, as a mean over directions, at 300 K with 1e20 defects per cm³, in per cent", "methods_and_checks": ["Each value is from VASP's force constants in that method, our T-matrix for one defect, and phono3py's Boltzmann equation, with our own sum over the three lowest branches. HSE06 and PBEsol take part of their force constants from r²SCAN, so the three aren't independent. Scattering by free carriers is left out, and for dopants that give them the measured added resistivity is typically four times r²SCAN's. For other impurities r²SCAN's is typically off by a factor of 1.6, either way. Both missed our pass mark of 1.5. Defects nearly always lower the conductivity, so the tally of signs says little here."], "members": [{"member": "ordered SiGe", "r²SCAN": 57.4, "HSE06": 56.4, "PBEsol": 53.7}, {"member": "Si", "r²SCAN": 55.6, "HSE06": 56.1, "PBEsol": 52.7}, {"member": "β-Si3N4", "note": "Our conductivity of pure β-Si3N4 is 1.5 to 2 times the measured one.", "r²SCAN": 63.6, "HSE06": 63.0, "PBEsol": 61.6}, {"member": "4H-SiC", "note": "It's at 2b (0.3333, 0.6667, 0.25).", "r²SCAN": 62.4, "HSE06": 64.2, "PBEsol": 63.9}, {"member": "3C-SiC", "r²SCAN": 61.2, "HSE06": 62.8, "PBEsol": 62.1}], "agreement": {"margin": 1.0, "all methods": {"on_each_member's_sign": {"agree": 5, "disagree": 0}, "on_each_pair's_order": {"agree": 7, "disagree": 1, "too_close_to_tell": 2}}, "HSE06 against r²SCAN": {"on_each_member's_sign": {"agree": 5, "disagree": 0}, "on_each_pair's_order": {"agree": 7, "disagree": 1, "too_close_to_tell": 2}, "mean_difference": 0.46, "mean_absolute_difference_as_percent_of_the_mean_size": 1.8, "mean_absolute_difference_in_changes_between_members_as_percent_of_their_mean_size": 37.1}, "PBEsol against r²SCAN": {"on_each_member's_sign": {"agree": 5, "disagree": 0}, "on_each_pair's_order": {"agree": 7, "disagree": 1, "too_close_to_tell": 2}, "mean_difference": -1.24, "mean_absolute_difference_as_percent_of_the_mean_size": 3.7, "mean_absolute_difference_in_changes_between_members_as_percent_of_their_mean_size": 67.6}}}, {"quantity": "the guest's mean stiffness against being moved alone, as a change in per cent from that of the atom that it replaces", "methods_and_checks": ["Each value is from VASP's force constants in that method, our T-matrix for one defect, and phono3py's Boltzmann equation, with our own sum over the three lowest branches. HSE06 and PBEsol take part of their force constants from r²SCAN, so the three aren't independent. Scattering by free carriers is left out, and for dopants that give them the measured added resistivity is typically four times r²SCAN's. For other impurities r²SCAN's is typically off by a factor of 1.6, either way. Both missed our pass mark of 1.5."], "members": [{"member": "ordered SiGe", "r²SCAN": -8.0, "HSE06": -7.0, "PBEsol": -9.0}, {"member": "Si", "r²SCAN": -7.0, "HSE06": -6.0, "PBEsol": -8.0}, {"member": "β-Si3N4", "note": "Our conductivity of pure β-Si3N4 is 1.5 to 2 times the measured one.", "r²SCAN": 10.0, "HSE06": 13.0, "PBEsol": 8.0}, {"member": "4H-SiC", "note": "It's at 2b (0.3333, 0.6667, 0.25).", "r²SCAN": 14.0, "HSE06": 15.0, "PBEsol": 13.0}, {"member": "3C-SiC", "r²SCAN": 13.0, "HSE06": 14.0, "PBEsol": 12.0}], "agreement": {"margin": 2.0, "all methods": {"on_each_member's_sign": {"agree": 5, "disagree": 0}, "on_each_pair's_order": {"agree": 6, "disagree": 0, "too_close_to_tell": 4}}, "HSE06 against r²SCAN": {"on_each_member's_sign": {"agree": 5, "disagree": 0}, "on_each_pair's_order": {"agree": 6, "disagree": 0, "too_close_to_tell": 4}, "mean_difference": 1.4, "mean_absolute_difference_as_percent_of_the_mean_size": 13.5, "mean_absolute_difference_in_changes_between_members_as_percent_of_their_mean_size": 6.2}, "PBEsol against r²SCAN": {"on_each_member's_sign": {"agree": 5, "disagree": 0}, "on_each_pair's_order": {"agree": 8, "disagree": 0, "too_close_to_tell": 2}, "mean_difference": -1.2, "mean_absolute_difference_as_percent_of_the_mean_size": 11.5, "mean_absolute_difference_in_changes_between_members_as_percent_of_their_mean_size": 3.1}}}]}